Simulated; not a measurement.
{"molecule": "Ta(NtBu)Br", "what": "The cross section and rate for the ionisation of bromo(tert-butylimido)tantalum by electrons, with its polarisability, in the gas", "formula": "C4H9BrNTa", "ligands": {"NtBu": "tert-butylimido"}, "about": "Each species is calculated as one molecule in vacuum, in its lowest form found. Molecules are chosen to fill series, and some have never been made.", "series": ["The ions of M(NtBu)Br, in the gas", "The ions of Ta(NtBu)X, in the gas", "The ions of Ta(NtBu)Brₙ, in the gas"], "method": {"structure": "The lowest form found of the neutral, a singlet, from starts that the learned potential OrbMol-v2 proposed. It was relaxed in ωB97X-D3(BJ), in PySCF.", "cross_section": "The binary-encounter-Bethe (BEB) model of Kim and Rudd (Phys. Rev. A 50, 3954), a formula with no fitted constant, on the binding and kinetic energies of Hartree–Fock orbitals from PySCF 2.15.1. Those are in def2-TZVP. The level with the largest share (94%) of the orbital that ωB97X-D3(BJ)'s ion lacks is moved to ωB97M-V's vertical ionisation energy, as is any that lies above that, and the others keep Hartree–Fock's energies, which are often too deep. The rates depend strongly on those levels, so they're rougher than the peak. It's the total over all the ions that a collision gives, but leaves out excitation followed by autoionisation. Orbitals of like energies are listed together. Atoms beyond Ne have that basis uncontracted, and SBKJC core potentials, after Huo and Kim (Chem. Phys. Lett. 319, 576). Ionisation from those cores is left out.", "on_G₀W₀'s_levels": "The same sum, on ωB97X-D3(BJ)'s orbitals in that basis, with their binding energies from PySCF's G₀W₀ (density-fitted, by analytic continuation), and with no level moved. Each estimates a band of the photoelectron spectrum, without spin–orbit coupling, though beyond about 20 eV a real band often breaks up into satellites. Levels that DFT puts deeper than 40 eV only keep DFT's energies, and are marked so. A level's make-up is Löwdin's, in the free atoms' orbitals. Each spin has levels of its own, which only roughly stand for the ion's multiplets.", "dipole_and_polarisability": "ωB97M-V without its VV10 term, in PySCF, with all electrons in x2c-TZVPPall and diffuse functions. The polarisability is the electronic part alone, from the dipole in small static fields."}, "checks_against_measurements": ["On 1 measured peak cross section of a transition metal's compound, BEB on Hartree–Fock's levels is off by 0.30 Å² (2.0%), but that is too few to judge. BEB on G₀W₀'s levels is off by 9.7%.", "The rates, and the cross sections away from the peak, aren't checked.", "On 23 measured first photoelectron bands of transition metals' compounds (mostly closed shells), G₀W₀ is off by a mean of 0.25 eV (2.6%) and at most 0.7 eV, which passes the limit of 5% that was set beforehand. Their deeper levels aren't checked.", "On 16 measured polarisabilities (of hydrides, halides, three metallocenes and OsO4), ωB97M-V is off by a mean of 0.31 Å³ (3.6%), which passes the limit of 6% that was set beforehand, as do its trends. It had no case like this one, so this counts as unchecked."], "doubts": ["Some of these results are doubtful; see the notes after them."], "vertical_ionisation_energy_eV": {"ωB97M-V": 7.15, "PBE0-D3(BJ)": 6.98, "r²SCAN-D4": 6.97, "B2GP-PLYP-D3(BJ)": 6.93, "CCSD(T)": 7.05}, "Hartree–Fock_orbitals_[binding_eV,kinetic_eV,electrons]": [[8.4, 25.8, 2, "moved to the ionisation energy"], [10.5, 38.5, 4], [11.8, 18.7, 4], [12.9, 27.7, 2], [13.2, 32.0, 4], [13.8, 35.1, 2], [13.9, 28.4, 2], [14.8, 26.8, 4], [16.4, 26.9, 4], [16.9, 32.0, 2], [19.9, 41.6, 2], [25.3, 34.8, 4], [26.5, 47.3, 2], [27.8, 14.5, 2], [31.4, 42.6, 2], [49.3, 47.4, 2], [50.6, 45.7, 4], [88.9, 35.9, 2], [305.5, 435.9, 8], [422.9, 602.0, 2]], "BEB_cross_section_Å²": {"8 eV": 0.288, "10 eV": 0.964, "12 eV": 1.91, "15 eV": 4.46, "20 eV": 9.43, "30 eV": 16.0, "50 eV": 20.9, "70 eV": 21.7, "100 eV": 20.8, "200 eV": 16.2, "500 eV": 9.37, "1000 eV": 5.65}, "its_peak": {"eV": 69, "Å²": 21.7}, "BEB_rate_coefficient_for_Maxwellian_electrons_m³_per_s": {"kT = 2 eV": {"value": 1.3e-15, "with_the_methods'_highest_and_lowest_ionisation_energies": [1.3e-15, 1.4e-15]}, "kT = 3 eV": {"value": 7.1e-15, "with_the_methods'_highest_and_lowest_ionisation_energies": [7.1e-15, 7.7e-15]}, "kT = 5 eV": {"value": 3.7e-14, "with_the_methods'_highest_and_lowest_ionisation_energies": [3.7e-14, 3.9e-14]}, "kT = 10 eV": {"value": 1.7e-13, "with_the_methods'_highest_and_lowest_ionisation_energies": [1.7e-13, 1.7e-13]}}, "on_G₀W₀'s_levels": {"G₀W₀_levels_[binding_eV,kinetic_eV,electrons,make-up]": [[7.3, 24.7, 2, "44% Ta 6s, 43% Ta 5d"], [9.8, 39.6, 4, "47% N 2p, 21% Ta 5d"], [11.1, 19.7, 4, "82% Br 4p"], [12.2, 32.2, 4, "52% C 2p, 23% H 1s"], [12.3, 31.8, 2, "31% Br 4p, 28% C 2p"], [12.8, 32.5, 2, "31% C 2p, 24% Br 4p"], [13.2, 29.2, 2, "57% C 2p, 41% H 1s"], [14.0, 27.4, 4, "57% C 2p, 34% H 1s"], [15.3, 27.7, 4, "64% C 2p, 24% H 1s"], [15.5, 33.2, 2, "49% C 2p"], [17.8, 42.6, 2, "28% C 2p, 21% H 1s"], [22.4, 35.6, 4, "47% C 2s, 32% H 1s"], [22.9, 48.1, 2, "32% N 2s, 24% C 2s"], [23.6, 14.4, 2, "91% Br 4s"], [26.7, 43.1, 2, "46% C 2s, 23% N 2s"], [45.5, 46.4, 6, "97% Ta 5p", "DFT's"], [79.9, 36.4, 2, "97% Ta 5s", "DFT's"], [279.7, 435.5, 8, "99% C 1s", "DFT's"], [391.9, 601.3, 2, "100% N 1s", "DFT's"]], "BEB_cross_section_Å²": {"8 eV": 0.233, "10 eV": 0.953, "12 eV": 2.26, "15 eV": 5.48, "20 eV": 11.1, "30 eV": 18.3, "50 eV": 23.4, "70 eV": 24.1, "100 eV": 23.0, "200 eV": 17.7, "500 eV": 10.2, "1000 eV": 6.13}, "its_peak": {"eV": 66, "Å²": 24.1}, "BEB_rate_coefficient_for_Maxwellian_electrons_m³_per_s": {"kT = 2 eV": 1.4e-15, "kT = 3 eV": 8.2e-15, "kT = 5 eV": 4.3e-14, "kT = 10 eV": 1.9e-13}, "agreement": "Its first level, at 7.29 eV, is 2% above ωB97M-V's vertical ionisation energy without its spin–orbit shift. Its peak is 11% above that on Hartree–Fock's levels, and its rate at kT = 3 eV is 15% above theirs."}, "in_ωB97M-V": {"dipole_moment_D": 1.28, "mean_polarisability_Å³": 21.0}, "atoms_in_ωB97X-D3(BJ)_Å": "Ta 0.000 0.000 0.000; C 2.325 -2.720 -1.945; C 1.361 -2.755 -0.752; C 0.167 -3.671 -1.052; C 2.090 -3.218 0.516; N 0.864 -1.412 -0.530; H 3.167 -2.041 -1.739; H 2.727 -3.726 -2.146; H 1.806 -2.363 -2.848; H -0.533 -3.678 -0.202; H -0.374 -3.317 -1.943; H 0.506 -4.703 -1.235; H 2.924 -2.539 0.749; H 1.400 -3.225 1.374; H 2.492 -4.235 0.382; Br -1.819 -0.226 1.620", "notes_on_the_results": {"doubts": ["The triplet of Ta(NtBu)Br lies too close to its singlet to be sure of its spin.", "In ωB97M-V, Ta(NtBu)Br is a mixture of spins (⟨S²⟩ is 0.59, against 0.00 for a pure singlet), and no energy is corrected for that."]}, "run_times": ["ωB97X-D3(BJ) relaxations of a neutral species, with its vibrations, and its single points in four functionals and with spin–orbit coupling, and its ions at that structure, its Hartree–Fock orbitals and its dipole in small fields, in PySCF (16 atoms): 3,245 s on 8 vCPUs (AMD EPYC).", "ωB97X-D3(BJ) single points of a neutral and its cation, with the neutral's Hartree–Fock orbitals and G0W0 levels, in PySCF (16 atoms): 380 s on 8 vCPUs (Intel Xeon)."]}